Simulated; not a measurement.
{"what": "The passage of one Cr atom through graphene with a 21.8° tilt boundary of pentagons and heptagons.", "series": ["Metals through graphene with a 21.8° tilt boundary of pentagons and heptagons (the metal changes)", "Cr through openings in graphene (the opening changes)"], "method": "Plane-wave PAW DFT in our DFT code, with a smooth cutoff about 480 eV, Gaussian smearing of 0.05 eV, a dipole correction and a search for lower electronic states at each minimum and top. Structures, and every value that names no other method, are from r²SCAN+rVV10 on a shifted 2×2 k-mesh, at its own lattice constant. The values of HSE06+rVV10, rev-vdW-DF2, RPBE are single points at those structures, and not their own minima or saddles. HSE06's rVV10 has our DFT code's own fitted damping. RPBE has no dispersion. Each value under energies includes the change that r²SCAN+rVV10 gave on a shifted 4×4 k-mesh. The periodic cell is neutral, with one guest, and the sheet free-standing, with no substrate, metal film or field. Energies are static, with no zero-point or thermal terms, and with collinear spin and no spin–orbit coupling.", "search": "The learned potential PET-MAD-S 1.6 proposed the structures: it dropped the atom on up to ten spots of each face (or of one, where they're alike) and put it at 16 random places in the sheet, all within 2.3 Å of the defect's middle, and relaxed 11 ways through, of which 1 had its minima relaxed in DFT. The minima and tops given here were then relaxed in r²SCAN+rVV10, with every atom free and the cell fixed, the tops by a climbing elastic band. The atom was also dropped into the widest channel in r²SCAN+rVV10 itself. The path is the lowest over all those hops, which may be joined through copies by symmetry. Hops that looked far lower than the highest weren't climbed. No path was tried on which the atom stays behind in place of one of the sheet's, so a lower route may exist. The landings and the path were chosen on the coarser k-mesh. In choosing the deepest minimum, two more within 0.15 eV of the lowest were also compared on the finer one.", "lab_check": "The barriers are unchecked, as we found no measured one for a metal's passage through a known opening. Against related measurements, mostly on supported sheets or bulk crystals, r²SCAN+rVV10 missed two of our marks. Taking a top under the free atom's energy plus 0.3 eV as passable, it gave 4 of 5 reported outcomes (3 of them inferred with DFT's help), but not the only one that was blocked, Au at bilayer silica. For K on graphene it gave a binding 46% (0.46 eV) stronger, and a height just over 7% lower, than those on graphite, against marks of 25% and 7%. It met our marks on 6 bond lengths in graphene's holes (1.2% off on average; 4 are EXAFS fits of N-doped carbon powders) and on adatoms' sites and magnetism (5 of 6 right, but not Co's site).", "known_errors": "The search can miss a lower path or minimum. A second one, with other random starts and twice the effort, moved 5 of 58 random cases' barriers by over 0.1 eV: one down by 0.4 eV (53%), and four up by 8 to 14%. Another learned potential led DFT to a barrier over 0.1 eV lower in 2 of 27 (by 4 to 5%), and to such a deeper minimum in 1 of 28 (by 7% of its binding). Cells about twice as large moved 10 barriers by 0.05 eV on average (1.5% of their mean, but 45% of the smallest), and their binding energies by up to 7%, though the cases that depend most on the k-mesh weren't among them. In 4 cases VASP, on the same structures, differed by up to 0.02 eV in the barrier (at most 8%) and up to 0.13 eV in the binding energy (29% of that one).", "definitions": "A minimum counts if the guest has pulled none of the sheet's atoms from its place and lies within 3.1 Å of the defect's axis, or else only where no other was found. A landing is the lowest such one that an atom dropped from that side relaxed into, which can lie within the sheet, or at which the proposed paths stopped at over 0.5 Å from the middle on that side, if the way from there has the same top. A barrier is the path's top over that landing, so it leaves out the energy to get away again afterwards. The binding energy is the free atom's and the empty sheet's, less that of the deepest minimum that counts, which needn't lie on the path. A height is over the sheet's middle plane, as that lies about the atom. The solid metal is antiferromagnetic bcc Cr.", "empty_sheet": {"cell": "C96", "unstrained_lattice_constant_A": 2.455, "faces_are_alike": true, "widest_straight_channel_radius_to_the_nuclei_A": 1.54, "buckling_A": 0.11, "cell_moment_muB": {"r²SCAN+rVV10": 0.0, "HSE06+rVV10": 0.0, "rev-vdW-DF2": 0.0, "RPBE": 0.0}, "work_function_of_the_upper_face_eV": 4.41, "about": "The cell holds two opposed boundaries, 9.7 Å apart, and its sides were relaxed before the guest came."}, "free_atom_moment_muB": {"r²SCAN+rVV10": 6.0, "HSE06+rVV10": 6.0, "rev-vdW-DF2": 6.0, "RPBE": 6.0}, "energies": {"barrier_from_above_eV": {"r²SCAN+rVV10": 5.36, "HSE06+rVV10": 6.36, "rev-vdW-DF2": 4.41, "RPBE": 4.29}, "binding_energy_eV": {"r²SCAN+rVV10": 0.74, "HSE06+rVV10": 0.71, "rev-vdW-DF2": 0.78, "RPBE": 0.22}, "top_over_the_free_atom_eV": {"r²SCAN+rVV10": 4.62, "HSE06+rVV10": 5.64, "rev-vdW-DF2": 3.63, "RPBE": 4.06}, "deepest_minimum_over_the_solid_metal_eV": {"r²SCAN+rVV10": 3.01}, "top_over_the_solid_metal_eV": {"r²SCAN+rVV10": 8.37}, "deepest_minimum_over_an_adatom_on_the_perfect_sheet_eV": {"r²SCAN+rVV10": -0.32, "HSE06+rVV10": -0.46, "rev-vdW-DF2": -0.37, "RPBE": -0.27}, "top_over_an_adatom_on_the_perfect_sheet_eV": {"r²SCAN+rVV10": 5.04, "HSE06+rVV10": 5.9, "rev-vdW-DF2": 4.04, "RPBE": 4.02}}, "agreement": {"barrier_from_above": "The 4 functionals span 2.07 eV (39% of r²SCAN+rVV10's value), and agree on the sign.", "binding_energy": "The 4 functionals span 0.56 eV (76% of r²SCAN+rVV10's value), and agree on the sign.", "top_over_the_free_atom": "The 4 functionals span 2.01 eV (44% of r²SCAN+rVV10's value), and agree on the sign."}, "rates": {"about": "log₁₀ of the passages a second of an atom at the upper landing, by Arrhenius's law with an assumed, and not calculated, attempt frequency of 10¹³ per second. It leaves out getting away on the far side, and the atom's leaving by easier ways.", "at_100_C": {"r²SCAN+rVV10": -59.4, "HSE06+rVV10": -72.9, "rev-vdW-DF2": -46.6, "RPBE": -44.9, "spread_in_decades": 28.0}, "at_400_C": {"r²SCAN+rVV10": -27.1, "HSE06+rVV10": -34.6, "rev-vdW-DF2": -20.0, "RPBE": -19.1, "spread_in_decades": 15.5}}, "landing_from_above": {"height_A": 1.63, "nearest_neighbours_A": {"C": [2.29, 2.3, 2.3, 2.36, 2.36, 2.4, 2.41]}, "guest_hirshfeld_moment_muB": 4.27, "guest_bader_charge_e": 0.97, "largest_move_of_a_sheet_atom_A": 0.3, "cell_moment_muB": {"r²SCAN+rVV10": 4.0, "HSE06+rVV10": 4.0, "rev-vdW-DF2": 4.04, "RPBE": 4.0}, "work_function_of_the_upper_face_eV": 3.76}, "top_of_the_path": {"height_A": 0.1, "nearest_neighbours_A": {"C": [1.79, 1.87, 1.89, 1.94, 2.09, 2.19, 2.24]}, "guest_hirshfeld_moment_muB": 2.5, "guest_bader_charge_e": 1.26, "sheet_bonds_opened": ["C–C from 1.44 to 2.18 Å", "C–C from 1.49 to 2.57 Å"], "largest_move_of_a_sheet_atom_A": 1.48, "cell_moment_muB": {"r²SCAN+rVV10": 3.01, "HSE06+rVV10": 3.01, "rev-vdW-DF2": 1.03, "RPBE": 1.04}, "work_function_of_the_upper_face_eV": 4.42, "energy_of_bending_the_sheet_alone_eV": 8.21}, "path": {"about": "From above to below, in r²SCAN+rVV10, without the finer mesh. Energies count from the landing from above, and the images' include the smearing's entropy.", "steps": [{"minimum_eV": 0.0, "height_A": 1.63, "nearest_neighbours_A": {"C": [2.29, 2.3, 2.3, 2.36, 2.36, 2.4, 2.41]}}, {"hop": "climbed", "top_eV": 5.39, "images_height_A": [1.63, 1.66, 1.69, 1.77, 1.55, 0.1, -1.35, -1.58, -1.63], "images_eV": [0.0, 0.0, 0.05, 0.37, 2.19, 5.39, 1.34, 0.13, 0.0], "images_cell_moment_muB": [4.0, 4.0, 4.0, 4.0, 4.0, 3.0, 4.0, 4.0, 4.0]}, {"minimum_eV": 0.0, "height_A": -1.63, "nearest_neighbours_A": {"C": [2.29, 2.3, 2.3, 2.36, 2.36, 2.4, 2.41]}}], "crosses_this_far_from_the_axis_A": 0.2}, "structures": {"about": "Cartesian positions in Å, from r²SCAN+rVV10, of the guest and of 24 of the sheet's atoms about its way.", "cell": [[13.051, 0.0, 0.0], [0.0, 19.346, 0.0], [0.0, 0.0, 14.0]], "empty": ["C -3.27 2.38 0.04", "C -2.78 1.10 0.05", "C -1.43 0.72 0.05", "C 0.95 1.38 0.04", "C -0.44 1.71 0.04", "C 1.84 2.52 0.03", "C -0.92 3.08 0.02", "C 3.74 -1.10 0.05", "C 3.26 2.38 0.04", "C 3.26 -2.38 0.04", "C -2.31 -3.41 0.02", "C 2.89 0.00 0.06", "C 1.50 0.00 0.05", "C 3.74 1.10 0.05", "C 1.84 -2.52 0.03", "C -0.44 -1.71 0.04", "C 0.95 -1.38 0.04", "C -0.92 -3.08 0.02", "C 0.00 -4.16 0.01", "C 1.38 -3.87 0.01", "C -1.43 -0.72 0.05", "C -3.64 0.00 0.06", "C -2.78 -1.10 0.05", "C -3.27 -2.38 0.04"], "landing_from_above": ["Cr -0.06 0.01 1.44", "C -3.28 2.38 -0.16", "C -2.80 1.11 -0.23", "C -1.44 0.72 -0.25", "C 0.95 1.40 -0.18", "C -0.45 1.73 -0.20", "C 1.85 2.54 -0.13", "C -0.92 3.10 -0.12", "C 3.75 -1.11 -0.19", "C 3.26 2.38 -0.15", "C 3.26 -2.38 -0.12", "C -2.32 -3.42 -0.07", "C 2.90 0.00 -0.22", "C 1.52 0.00 -0.22", "C 3.75 1.11 -0.21", "C 1.85 -2.54 -0.10", "C -0.45 -1.73 -0.18", "C 0.95 -1.40 -0.16", "C -0.92 -3.10 -0.09", "C 0.00 -4.17 -0.02", "C 1.39 -3.87 -0.03", "C -1.44 -0.73 -0.24", "C -3.65 0.00 -0.23", "C -2.80 -1.11 -0.22", "C -3.28 -2.38 -0.13"], "top_of_the_path": ["Cr 0.07 -0.19 1.10", "C -3.23 2.40 0.42", "C -2.76 1.14 0.80", "C -1.41 0.99 1.06", "C 1.08 1.75 0.99", "C -0.41 1.99 0.90", "C 1.94 2.76 0.52", "C -0.88 3.25 0.43", "C 3.71 -1.08 0.89", "C 3.34 2.49 0.45", "C 3.22 -2.40 0.76", "C -2.42 -3.54 0.40", "C 2.99 0.16 1.07", "C 1.71 0.51 1.33", "C 3.84 1.21 0.70", "C 1.82 -2.76 0.89", "C -0.59 -2.17 1.20", "C 0.80 -1.90 1.28", "C -1.03 -3.37 0.63", "C -0.05 -4.34 0.35", "C 1.36 -4.05 0.47", "C -1.57 -1.15 1.45", "C -3.60 -0.02 0.78", "C -2.86 -1.22 1.01", "C -3.34 -2.46 0.57"]}, "run_times": ["relaxation with r²SCAN+rVV10 in our DFT code (2 atoms): 4 s on 8 vCPUs (AMD EPYC).", "starting structures, relaxed by the learned potential PET-MAD-S 1.6 (96 atoms): 95 s on 4 vCPUs (AMD EPYC).", "relaxation with r²SCAN+rVV10 in our DFT code (96 atoms): 37 s on 16 vCPUs (AMD EPYC).", "r²SCAN+rVV10 relaxations in our DFT code, with searches for lower electronic states, 8 runs (96 to 97 atoms): 43 to 1,188 s each on 16 vCPUs (AMD EPYC).", "a search for resting places and paths, by the learned potential PET-MAD-S 1.6 (97 atoms): 2,043 s on 8 vCPUs (AMD EPYC).", "r²SCAN+rVV10 climbing elastic band in our DFT code, with a search for lower electronic states at its top (97 atoms): 2,182 s on 16 vCPUs (AMD EPYC).", "single points in our DFT code, with searches for lower electronic states, by r²SCAN+rVV10, rev-vdW-DF2, RPBE, 6 runs (1 to 97 atoms): 35 to 1,291 s each on 16 vCPUs (AMD EPYC, AMD EPYC 9755).", "HSE06+rVV10 single point in our DFT code, started from r²SCAN+rVV10's, with searches for lower electronic states, 4 runs (1 to 97 atoms): 17 to 58 s each on one H200.", "single points in our DFT code, with searches for lower electronic states, by r²SCAN+rVV10 (96 atoms): 187 s on 16 vCPUs (AMD EPYC).", "r²SCAN+rVV10 relaxation of the solid metal in our DFT code (2 atoms): 10 s on 8 vCPUs (AMD EPYC)."]}